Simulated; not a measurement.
{"formula": "MnNi2Rh5", "space_group": "I4/mmm", "property": "magnetic ground state among collinear orders", "method": {"name": "r²SCAN", "program": "dft", "known_error": "On metals of V to Ni other than oxides and halides in our tests, it told rightly whether a magnet has a net moment or is an antiferromagnet in 82 of 96, made strong magnets' net moments 14% too large on average, and gave moments to 13 of 22 that have no magnetic order. Its competing phases and elements may have used any of our builds. Put on one zero, their energies agreed within 0.13 meV per atom in nine of ten, but about one magnetic run in fifty ended in another state."}, "notes": ["The moments are spins alone, and a site's is that within a sphere whose radius is about 0.4 of its atom's shortest bond.", "A label such as Rh2 counts that element's sites, in the structure's order.", "The polarisation is averaged over about 0.1 eV.", "Moments that are too large can reverse the polarisation's sign, as they do in iron.", "In our tests r²SCAN made most magnetic metals' net moments too large, a few by over half. A weak moment can be several times too large, and even a large one may not be real."], "caution": "Some of these results are doubtful; see the notes after them.", "structure": {"cell": {"a": 3.774, "c": 14.626}, "sites": [["Mn", "2a", 0, 0, 0], ["Ni", "4e", 0, 0, 0.2491], ["Rh", "2b", 0, 0, 0.5], ["Rh", "8g", 0, 0.5, 0.1307]], "relaxed_in": "r²SCAN", "starting_structure": "a calculated one from the Alexandria database"}, "values": {"magnetic_order": "ferrimagnetic", "kind_of_order_is_decided_in_this_method": true, "net_moment_μB_per_formula_unit": 0.64, "magnetisation_T": 0.071, "site_moments_μB": {"Mn": 3.72, "Ni": -0.83, "Rh2": -0.39}, "spin_polarisation_at_fermi_level_percent": 36, "list_of_orders": [{"order": "parallel spins on Mn with Ni opposed", "energy_meV_per_magnetic_atom": -76}, {"order": "spins opposed in all of the Mn–Mn pairs at 3.76 Å and half at 7.82 Å", "energy_meV_per_magnetic_atom": -47}, {"order": "spins opposed in none of the Mn–Mn pairs at 3.76 Å and all at 7.82 Å", "energy_meV_per_magnetic_atom": -24}, {"order": "spins opposed in half of the Mn–Mn pairs at 3.76 Å and half at 7.82 Å", "energy_meV_per_magnetic_atom": -6.3}, {"order": "parallel spins", "energy_meV_per_magnetic_atom": 0}]}, "ground_state": {"method": "r²SCAN", "program": "dft", "energy_above_hull_meV_per_atom": 33}, "notes_on_the_results": {"notes": ["By their coarse meshes of k-points, the list's energies can be several meV off.", "Spins are parallel out to 2.67 Å, and opposed in all of the Mn–Ni pairs at 3.64 Å and in none of the Mn–Mn pairs at 3.77 Å.", "This is the lowest state found from five collinear starts. The list's distances and energies, per Mn or Ni atom, are from rougher runs with fewer k-points, on the structure relaxed from parallel spins. With the two compared states relaxed and with the full k-points, the best other state whose large spins aren't parallel lies 27 meV per Mn or Ni atom higher."]}}